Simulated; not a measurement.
{"film": "amorphous InGaZnO₄ (cooled at 3 K/ps)", "defect": "one added Cl", "series": "Added Cl atoms in amorphous InGaZnO₄ (cooled at 3 K/ps), from site to site", "method": "Plane-wave PAW DFT in our DFT code, at the one k-point (¼, ¼, ¼) and at the film's own fixed lattice. r²SCAN found the structures, with the middle of a smooth cutoff at 330 eV in the searches and then at 540 eV. HSE06, DD-PBE0 and HISS are single points at those structures, at 510 eV. DD-PBE0 has 1/ε∞ = 0.275 of exact exchange, by the film's calculated ε∞, and HISS is a double range-separated hybrid. An even number of electrons was relaxed without spin, and then tested for a lower magnetic state in r²SCAN, but not in the hybrids. \"HSE06, relaxed\" is no single point, but has each structure converged again in HSE06. At each charge DFT relaxed starting structures about the site. Where a first round of those gave a form of the wanted sort, with an even number of electrons, a learned potential proposed more. The lowest form of that sort was taken, which needn't be the lowest in the cell. Where hops were searched, it then settled, step by step, into any lower minimum that it reaches with its charge kept, either over less than 0.2 eV or, if that minimum is no hop away, by a way no higher than its lowest hop. The film wasn't annealed about it. Only the ion Cl⁻ was searched, between the film's atoms or in the place of an O that it pushes out. The first starts lay within about 3.5 Å of the chosen O, and were followed wherever they relaxed to. A formation energy has the Fermi level at the same method's conduction edge, counts Cl from ½Cl₂ at rest, and has Kumagai and Oba's correction for a charge's images. The edges are from a 2×2×2 mesh through Γ. Electrons that spread over more than a quarter of the atoms are the band's, and give no value. Atoms' charges and spins, lengths and harmonic wavenumbers are r²SCAN's, the last with all but the defect's own atoms held. A free energy adds the ideal gases, those atoms' modes and an O₂'s spin states, less the chosen O's three modes for each O of the film that those atoms include or replace, and no other change in the film's vibrations or edges. To see whether the glass itself had relaxed, each of r²SCAN's forms was undone and relaxed, which can miss a gain. A form one hop away wasn't, and may include one. It's the end of a hop that was recorded, and others may end lower. In, Ga and Zn count as bonded to O, F or N within 2.65, 2.35 and 2.5 Å, and to Cl within 0.35 more. Two anions are bonded within 2.1 Å, or 2.3 with Cl. A metal's count of O leaves out an added O₂. Its bond to O is broken or made if it passes that length by 0.15 Å on both sides. Coordinates are in Å from the middle of the defect's anions, or from the O that has most of a lone hole, as are a form's distances to the chosen site and to other forms. The film's change leaves out any atom that is added or taken out, with its bonds.", "film's_making": "The film is modelled by 8 cubic, periodic and stoichiometric cells of 168 atoms, with no surface and no hydrogen of their own. A learned potential cooled each from a melt, at 3 K/ps from 1,900 to 700 K, at no pressure. r²SCAN relaxed the cells to zero pressure, though a cube keeps a shear stress of about 1 GPa, and aged them: it put a vacancy (neutral, and +2) or a proton at each O, or a hydride beside each metal atom, relaxed, undid that and relaxed again, and kept any form that was over 0.04 eV lower with no O–O or metal–metal bond. A wider search can still find lower ones. A sputtered or ALD film isn't made so, and its structure may differ.", "known_errors": "At 30 sites of ten such defects in three compositions, r²SCAN's search was repeated with up to twice the starts and other random shakes. Of their 55 forms, 51 kept their energy within 0.05 eV. The other four differed by 0.3 to 0.5 eV (20 to 35% of r²SCAN's mean gap), two each way, so a search can miss a lower form. In cells four times as large, relaxed again in r²SCAN at the lower cutoff and with no new search, 55 formation energies moved by 0.13 eV, and 39 levels by 0.12 (root mean squares; both about 9% of that gap). Those of charged added O, of two holes and of two trapped electrons moved by up to 0.5. At the same structures, 16 r²SCAN levels differed in VASP by 0.04 eV, and 47 formation energies by 0.08 (root mean squares; 3 and 6% of that gap).", "lab_check": "No energy or level of this defect in an amorphous film was compared with a measurement, so those and their trends with composition are unchecked. In crystals, the enthalpies of making ZnCl₂, GaCl₃ and InCl₃ from their metals' oxides and Cl₂, with O₂ given off, were compared with measured ones, at 298 K and with r²SCAN's harmonic modes. HSE06's were 0.06 eV off for each Cl (a root mean square; 25% of these small enthalpies), within our bar of 0.2 eV, r²SCAN's 28%, DD-PBE0's 24% and HISS's 9%. HSE06's changes between metals were off by 12% of the measured changes, within our bar of 50%. None has dispersion, which would lower these open crystals, so errors may cancel there. HSE06's gap of amorphous InGaZnO₄ is 21% under measured ones, and DD-PBE0's and HISS's are 8 to 9% over.", "cell": {"atoms": "In24 Ga24 Zn24 O96", "side_Å": 12.95, "film's_density_g/cm³": 5.88}, "site": "cell 2, site 92, an O that was chosen at random, apart from its cell's others", "cell's_gap_eV": {"r²SCAN": 1.56, "HSE06": 2.73, "DD-PBE0": 3.67, "HISS": 3.66, "HSE06, relaxed": 2.78}, "calculated_static_permittivity_in_the_correction": 12.8, "charges": [{"charge": "−1", "starting_structures": "45", "it_is": "a chloride ion", "its_anions": [{"atom": "Cl", "its_metals_(and_how_many_O_each_has)": "Ga at 2.41 Å (4 O), Zn at 2.42 Å (3 O)", "Bader_charge_e": -0.69}], "from_the_chosen_site_Å": 2.89, "film's_change": {"furthest_move": "O by 2.04 Å", "move_over_0.5_Å": "11 O, 5 Zn, 2 Ga and 1 In", "bonds_broken": "3 In–O, 2 Ga–O and 7 Zn–O", "bonds_made": "3 In–O, 4 Ga–O and 6 Zn–O"}, "atoms_within_3.5_Å_xyz": "Cl 0.00 0.00 0.00; Ga 1.92 -0.41 -1.39; Zn 0.40 0.09 2.39; O 1.37 1.11 -2.32; Zn 1.23 -2.49 0.92; O -2.22 -1.16 -1.52; O -0.56 1.72 2.39; O 0.13 -1.84 2.39; O 2.70 -1.39 0.01; O -1.19 2.76 -0.63; In -2.15 1.96 1.00; In -0.51 1.93 -2.38; O 0.50 -3.16 -0.71; Ga -3.29 -0.93 -0.04; O -2.88 -0.77 1.76; O 1.41 -1.69 -2.69", "its_own_atoms'_wavenumbers_cm⁻¹": [248, 205, 148], "formation_energy_eV": {"r²SCAN": -1.05, "HSE06": -0.92, "DD-PBE0": -1.37, "HISS": -1.38, "HSE06, relaxed": -0.94}, "of_which_the_images'_correction_in_r²SCAN_eV": 0.07, "to_add_for_a_free_energy_eV": {"against": "1 bar of Cl₂"}}], "notes": ["At charge −1, this is the form into which it settled while its hops were searched, 0.45 eV under the first search's lowest in r²SCAN.", "At charge −1, the film doesn't go back once the defect is undone, but in r²SCAN stays 0.25 eV over where it began."], "note_on_the_runs": "A run of rough relaxations has up to four, with the time of all and the steps of the longest.", "run_times": ["rough r²SCAN relaxations of a search, in our DFT code, 16 runs (168 to 169 atoms): 111 to 1,278 s each on 4 vCPUs (AMD EPYC, Intel Xeon).", "relaxations with a learned potential, and not DFT (169 atoms): 7 s on one shared H100.", "r²SCAN relaxation and single point, in our DFT code, 5 runs (168 to 169 atoms): 177 to 486 s each on 8 vCPUs (AMD EPYC, Intel Xeon).", "single points in HSE06, DD-PBE0, HISS, with the search for lower states, in our DFT code, 2 runs (169 atoms): 40 to 68 s each on one H100.", "HSE06 relaxation and single point, in our DFT code, 2 runs (169 atoms): 28 to 33 s each on one H100.", "r²SCAN force constants by finite differences, in our DFT code, 3 runs (168 to 169 atoms): 221 to 296 s each on 8 vCPUs (AMD EPYC).", "the molecule Cl₂ in each method, with its modes, in our DFT code (2 atoms): 314 s on 8 vCPUs (Intel Xeon).", "rough r²SCAN relaxations of a search, in our DFT code (168 atoms): 53 s on 8 vCPUs (AMD EPYC).", "single points in HSE06, DD-PBE0, HISS, with the search for lower states, in our DFT code (168 atoms): 37 s on one H200.", "HSE06 relaxation and single point, in our DFT code (168 atoms): 25 s on one H200.", "single points in r²SCAN, HSE06, DD-PBE0, HISS, with the search for lower states, in our DFT code (168 atoms): 119 s on one H200.", "single points in HSE06, with the search for lower states, in our DFT code (168 atoms): 41 s on one H200."]}